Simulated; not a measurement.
{"series": "Monolayers with V as an adatom", "what_changes": "the host", "about": "These values are gathered from the members' own records, and the series may have further members that aren't given here. A pair of members is compared in the methods that have both. The methods disagree on it if two put it in opposite orders, each by more than any stated margin, and it's otherwise too close to tell if one is within that margin. Signs are counted likewise. A percentage is null where the mean size is within the margin. Agreement between methods doesn't show that they're right.", "quantities": [{"quantity": "the neutral defect's formation energy, with every element from its own phase, in eV", "methods_and_checks": ["Plane-wave DFT, of single defects or pairs in free-standing monolayers, in cells of 72 to 252 sites at Γ, with no spin–orbit coupling. Each charge's lowest shape and spin was searched for, and charged cells are corrected to a lone defect. HSE06, r²SCAN+rVV10 and rev-vdW-DF2 are relaxed on their own lattices. The screened hybrid, whose exact exchange follows the sheet's screening, is a single point on HSE06's structure. X_Y is X on a site of Y, v a vacancy, ad an adatom and i an interstitial. The levels missed their lab check, by about 15% of the gap against 12 that were measured on substrates, and ordered those no better than chance. HSE06's type of doping was right in 24 of 26 cases. No formation energy was checked against a measurement."], "members": [{"member": "V_ad in MoS₂", "note": "Its reservoir is a metal that HSE06 suits poorly.", "HSE06": 1.97, "r²SCAN+rVV10": 2.46, "rev-vdW-DF2": 2.9}, {"member": "V_ad in WS₂", "note": "Its reservoir is a metal that HSE06 suits poorly.", "HSE06": 2.44, "r²SCAN+rVV10": 2.96, "rev-vdW-DF2": 3.34}, {"member": "V_ad in WSe₂", "note": "Its reservoir is a metal that HSE06 suits poorly. At the charge 0 the same atoms were 0.1 eV lower as another defect, in HSE06, which isn't counted.", "HSE06": 2.73, "r²SCAN+rVV10": 3.36, "rev-vdW-DF2": 3.78}, {"member": "V_ad in MoSe₂", "note": "Its reservoir is a metal that HSE06 suits poorly.", "HSE06": 2.37, "r²SCAN+rVV10": 2.93, "rev-vdW-DF2": 3.39}, {"member": "V_ad in MoTe₂", "note": "Its reservoir is a metal that HSE06 suits poorly. At the charge 0 the same atoms were 0.2 eV lower as another defect, in HSE06, which isn't counted.", "HSE06": 2.36, "r²SCAN+rVV10": 3.05, "rev-vdW-DF2": 3.53}, {"member": "V_ad in h-BN", "note": "Its reservoir is a metal that HSE06 suits poorly.", "HSE06": 3.26, "r²SCAN+rVV10": 4.24, "rev-vdW-DF2": 4.78}, {"member": "V_ad in InSe", "note": "Its reservoir is a metal that HSE06 suits poorly.", "HSE06": 1.68, "r²SCAN+rVV10": 2.56, "rev-vdW-DF2": 2.86}, {"member": "V_ad in phosphorene", "note": "Its reservoir is a metal that HSE06 suits poorly. At the charge 0 the same atoms were 1.4 eV lower as another defect, in HSE06, which isn't counted.", "HSE06": 1.48, "r²SCAN+rVV10": 2.15, "rev-vdW-DF2": 2.44}, {"member": "V_ad in HfS₂", "note": "Its reservoir is a metal that HSE06 suits poorly. At the charge 0, r²SCAN+rVV10 has another shape or spin than HSE06, and rev-vdW-DF2 starts from that.", "HSE06": 0.85, "r²SCAN+rVV10": 1.5, "rev-vdW-DF2": 1.79}, {"member": "V_ad in PtSe₂", "note": "Its reservoir is a metal that HSE06 suits poorly. The defect overlaps its images, so this value depends on the cell's size. In r²SCAN+rVV10 it moves by +0.13 eV from Γ to the zone's boundary. At the charge 0 the same atoms were 0.9 eV lower as another defect, in HSE06, which isn't counted.", "HSE06": 0.85, "r²SCAN+rVV10": 1.49, "rev-vdW-DF2": 1.8}, {"member": "V_ad in SnS₂", "note": "Its reservoir is a metal that HSE06 suits poorly. At the charge 0 the adatom has sunk in and pushed the atom under it towards the other face, nearly as a split interstitial, so this isn't a plain adatom's value.", "HSE06": -0.34, "r²SCAN+rVV10": 0.31, "rev-vdW-DF2": 0.35}], "agreement": {"margin": 0.1, "all methods": {"on_each_member's_sign": {"agree": 10, "disagree": 1}, "on_each_pair's_order": {"agree": 50, "disagree": 0, "too_close_to_tell": 5}}, "r²SCAN+rVV10 against HSE06": {"on_each_member's_sign": {"agree": 10, "disagree": 1}, "on_each_pair's_order": {"agree": 50, "disagree": 0, "too_close_to_tell": 5}, "mean_difference": 0.669, "mean_absolute_difference_as_percent_of_the_mean_size": 36.2, "mean_absolute_difference_in_changes_between_members_as_percent_of_their_mean_size": 13.3}, "rev-vdW-DF2 against HSE06": {"on_each_member's_sign": {"agree": 10, "disagree": 1}, "on_each_pair's_order": {"agree": 50, "disagree": 0, "too_close_to_tell": 5}, "mean_difference": 1.03, "mean_absolute_difference_as_percent_of_the_mean_size": 55.6, "mean_absolute_difference_in_changes_between_members_as_percent_of_their_mean_size": 19.2}}}, {"quantity": "the (+1/0) level, in eV above the middle of each method's own gap", "methods_and_checks": ["Plane-wave DFT, of single defects or pairs in free-standing monolayers, in cells of 72 to 252 sites at Γ, with no spin–orbit coupling. Each charge's lowest shape and spin was searched for, and charged cells are corrected to a lone defect. HSE06, r²SCAN+rVV10 and rev-vdW-DF2 are relaxed on their own lattices. The screened hybrid, whose exact exchange follows the sheet's screening, is a single point on HSE06's structure. X_Y is X on a site of Y, v a vacancy, ad an adatom and i an interstitial. The levels missed their lab check, by about 15% of the gap against 12 that were measured on substrates, and ordered those no better than chance. HSE06's type of doping was right in 24 of 26 cases. No formation energy was checked against a measurement."], "members": [{"member": "V_ad in MoS₂", "note": "HSE06's gap is 2.22 eV.", "HSE06": 0.38, "screened hybrid": 0.16, "r²SCAN+rVV10": 0.02, "rev-vdW-DF2": -0.19}, {"member": "V_ad in WS₂", "note": "HSE06's gap is 2.36 eV.", "HSE06": 0.38, "screened hybrid": 0.14, "r²SCAN+rVV10": -0.01, "rev-vdW-DF2": -0.26}, {"member": "V_ad in WSe₂", "note": "HSE06's gap is 2.08 eV. At the charge 0 the same atoms were 0.1 eV lower as another defect, in HSE06, which isn't counted.", "HSE06": 0.21, "screened hybrid": 0.03, "r²SCAN+rVV10": -0.1, "rev-vdW-DF2": -0.33}, {"member": "V_ad in MoSe₂", "note": "HSE06's gap is 1.98 eV.", "HSE06": 0.26, "screened hybrid": 0.08, "r²SCAN+rVV10": -0.06, "rev-vdW-DF2": -0.26}, {"member": "V_ad in MoTe₂", "note": "HSE06's gap is 1.57 eV. At the charge 0 the same atoms were 0.2 eV lower as another defect, in HSE06, which isn't counted.", "HSE06": 0.13, "screened hybrid": 0.04, "r²SCAN+rVV10": -0.06, "rev-vdW-DF2": -0.19}, {"member": "V_ad in h-BN", "note": "HSE06's gap is 5.67 eV.", "HSE06": -0.66, "screened hybrid": -0.45, "r²SCAN+rVV10": -1.0, "rev-vdW-DF2": -0.94}, {"member": "V_ad in InSe", "note": "HSE06's gap is 2.27 eV. At the charge +1, r²SCAN+rVV10 has another shape or spin than HSE06, and rev-vdW-DF2 starts from that.", "HSE06": 0.1, "screened hybrid": 0.04, "r²SCAN+rVV10": -0.09, "rev-vdW-DF2": -0.04}, {"member": "V_ad in phosphorene", "note": "HSE06's gap is 1.60 eV. At the charge +1 the same atoms were 0.2 eV lower as another defect, in r²SCAN+rVV10's rough search, which isn't counted. At the charge 0 the same atoms were 1.4 eV lower as another defect, in HSE06, which isn't counted.", "HSE06": 0.05, "screened hybrid": -0.06, "r²SCAN+rVV10": -0.16, "rev-vdW-DF2": -0.31}, {"member": "V_ad in HfS₂", "note": "HSE06's gap is 2.18 eV. At the charge 0, r²SCAN+rVV10 has another shape or spin than HSE06, and rev-vdW-DF2 starts from that.", "HSE06": 0.72, "screened hybrid": 0.71, "r²SCAN+rVV10": 0.5, "rev-vdW-DF2": 0.33}, {"member": "V_ad in PtSe₂", "note": "HSE06's gap is 1.98 eV. At the charge +1 the same atoms were 0.5 eV lower as another defect, in r²SCAN+rVV10's rough search, which isn't counted. At the charge 0 the same atoms were 0.9 eV lower as another defect, in HSE06, which isn't counted.", "HSE06": -0.17, "screened hybrid": -0.13, "r²SCAN+rVV10": -0.13, "rev-vdW-DF2": -0.11}, {"member": "V_ad in SnS₂", "note": "HSE06's gap is 2.52 eV. At the charges +1 and 0 the adatom has sunk in and pushed the atom under it towards the other face, nearly as a split interstitial, so this isn't a plain adatom's value.", "HSE06": 0.59, "screened hybrid": 0.57, "r²SCAN+rVV10": 0.43, "rev-vdW-DF2": 0.25}], "agreement": {"margin": 0.1, "all methods": {"on_each_member's_sign": {"agree": 4, "disagree": 5, "too_close_to_tell": 2}, "on_each_pair's_order": {"agree": 28, "disagree": 8, "too_close_to_tell": 19}}, "screened hybrid against HSE06": {"on_each_member's_sign": {"agree": 6, "disagree": 0, "too_close_to_tell": 5}, "on_each_pair's_order": {"agree": 40, "disagree": 0, "too_close_to_tell": 15}, "mean_difference": -0.0782, "mean_absolute_difference_as_percent_of_the_mean_size": 37.3, "mean_absolute_difference_in_changes_between_members_as_percent_of_their_mean_size": 35.9}, "r²SCAN+rVV10 against HSE06": {"on_each_member's_sign": {"agree": 4, "disagree": 0, "too_close_to_tell": 7}, "on_each_pair's_order": {"agree": 32, "disagree": 0, "too_close_to_tell": 23}, "mean_difference": -0.241, "mean_absolute_difference_as_percent_of_the_mean_size": 74.8, "mean_absolute_difference_in_changes_between_members_as_percent_of_their_mean_size": 32.4}, "rev-vdW-DF2 against HSE06": {"on_each_member's_sign": {"agree": 4, "disagree": 5, "too_close_to_tell": 2}, "on_each_pair's_order": {"agree": 28, "disagree": 8, "too_close_to_tell": 19}, "mean_difference": -0.367, "mean_absolute_difference_as_percent_of_the_mean_size": 114.0, "mean_absolute_difference_in_changes_between_members_as_percent_of_their_mean_size": 55.5}}}, {"quantity": "the (0/-1) level, in eV above the middle of each method's own gap", "methods_and_checks": ["Plane-wave DFT, of single defects or pairs in free-standing monolayers, in cells of 72 to 252 sites at Γ, with no spin–orbit coupling. Each charge's lowest shape and spin was searched for, and charged cells are corrected to a lone defect. HSE06, r²SCAN+rVV10 and rev-vdW-DF2 are relaxed on their own lattices. The screened hybrid, whose exact exchange follows the sheet's screening, is a single point on HSE06's structure. X_Y is X on a site of Y, v a vacancy, ad an adatom and i an interstitial. The levels missed their lab check, by about 15% of the gap against 12 that were measured on substrates, and ordered those no better than chance. HSE06's type of doping was right in 24 of 26 cases. No formation energy was checked against a measurement."], "members": [{"member": "V_ad in MoS₂", "note": "No such level was found in or near the gap."}, {"member": "V_ad in WS₂", "note": "HSE06's gap is 2.36 eV. At the charge -1 the carrier is lower when spread over the cell in HSE06 and r²SCAN+rVV10, where a higher state that holds it is counted.", "HSE06": 1.65, "screened hybrid": 1.57, "r²SCAN+rVV10": 1.43, "rev-vdW-DF2": 1.3}, {"member": "V_ad in WSe₂", "note": "HSE06's gap is 2.08 eV. At the charge -1 the carrier is lower when spread over the cell in HSE06, where a higher state that holds it is counted. At the charge 0 the same atoms were 0.1 eV lower as another defect, in HSE06, which isn't counted.", "HSE06": 1.41, "screened hybrid": 1.26, "r²SCAN+rVV10": 1.19, "rev-vdW-DF2": 1.06}, {"member": "V_ad in MoSe₂", "note": "HSE06's gap is 1.98 eV. In HSE06 and the screened hybrid the perfect sheet's own level for trapped electrons is deeper than this one or within 0.2 eV of it, so in this step the defect holds them little better, if at all. At the charge -1 the carrier is lower when spread over the cell in r²SCAN+rVV10, where a higher state that holds it is counted.", "HSE06": 1.21, "screened hybrid": 1.15, "r²SCAN+rVV10": 1.15, "rev-vdW-DF2": 1.06}, {"member": "V_ad in MoTe₂", "note": "HSE06's gap is 1.57 eV. In the screened hybrid the perfect sheet's own level for trapped electrons is deeper than this one or within 0.2 eV of it, so in this step the defect holds them little better, if at all. At the charge 0 the same atoms were 0.2 eV lower as another defect, in HSE06, which isn't counted.", "HSE06": 0.63, "screened hybrid": 0.83, "r²SCAN+rVV10": 0.8}, {"member": "V_ad in h-BN", "note": "HSE06's gap is 5.67 eV. In HSE06, the screened hybrid, r²SCAN+rVV10, rev-vdW-DF2 and r²SCAN+rVV10 with spin–orbit coupling electrons reach far into the cell's vacuum, so that state may not be bound.", "HSE06": 2.98, "screened hybrid": 3.3, "r²SCAN+rVV10": 2.5, "rev-vdW-DF2": 2.31}, {"member": "V_ad in InSe", "note": "HSE06's gap is 2.27 eV. At the charge -1, r²SCAN+rVV10 has another shape or spin than HSE06, and rev-vdW-DF2 starts from that.", "HSE06": 1.26, "screened hybrid": 1.27, "r²SCAN+rVV10": 1.01, "rev-vdW-DF2": 0.91}, {"member": "V_ad in phosphorene", "note": "HSE06's gap is 1.60 eV. The defect overlaps its images, so this value depends on the cell's size. In r²SCAN+rVV10 it moves by +0.14 eV from Γ to the zone's boundary. At the charge 0 the same atoms were 1.4 eV lower as another defect, in HSE06, which isn't counted. At the charge -1 the same atoms were 1.7 eV lower as another defect, in r²SCAN+rVV10's rough search, which isn't counted.", "HSE06": 1.05, "screened hybrid": 0.97, "r²SCAN+rVV10": 0.78}, {"member": "V_ad in HfS₂", "note": "HSE06's gap is 2.18 eV. At the charge 0, r²SCAN+rVV10 has another shape or spin than HSE06, and rev-vdW-DF2 starts from that.", "HSE06": 1.02, "screened hybrid": 0.98, "r²SCAN+rVV10": 0.78, "rev-vdW-DF2": 0.19}, {"member": "V_ad in PtSe₂", "note": "HSE06's gap is 1.98 eV. At the charge 0 the same atoms were 0.9 eV lower as another defect, in HSE06, which isn't counted. At the charge -1 the same atoms were 1.1 eV lower as another defect, in r²SCAN+rVV10's rough search, which isn't counted.", "HSE06": 0.59, "screened hybrid": 0.66, "r²SCAN+rVV10": 0.61, "rev-vdW-DF2": 0.58}, {"member": "V_ad in SnS₂", "note": "HSE06's gap is 2.52 eV. The defect overlaps its images, so this value depends on the cell's size. In r²SCAN+rVV10 it moves by +0.20 eV from Γ to the zone's boundary. At the charges 0 and -1 the adatom has sunk in and pushed the atom under it towards the other face, nearly as a split interstitial, so this isn't a plain adatom's value. At the charge -1, r²SCAN+rVV10 has another shape or spin than HSE06, and rev-vdW-DF2 starts from that.", "HSE06": 1.45, "screened hybrid": 1.55, "r²SCAN+rVV10": 1.14, "rev-vdW-DF2": 0.91}], "agreement": {"margin": 0.1, "all methods": {"on_each_member's_sign": {"agree": 10, "disagree": 0}, "on_each_pair's_order": {"agree": 33, "disagree": 4, "too_close_to_tell": 8}}, "screened hybrid against HSE06": {"on_each_member's_sign": {"agree": 10, "disagree": 0}, "on_each_pair's_order": {"agree": 39, "disagree": 0, "too_close_to_tell": 6}, "mean_difference": 0.029, "mean_absolute_difference_as_percent_of_the_mean_size": 8.4, "mean_absolute_difference_in_changes_between_members_as_percent_of_their_mean_size": 23.6}, "r²SCAN+rVV10 against HSE06": {"on_each_member's_sign": {"agree": 10, "disagree": 0}, "on_each_pair's_order": {"agree": 37, "disagree": 0, "too_close_to_tell": 8}, "mean_difference": -0.186, "mean_absolute_difference_as_percent_of_the_mean_size": 16.9, "mean_absolute_difference_in_changes_between_members_as_percent_of_their_mean_size": 29.2}, "rev-vdW-DF2 against HSE06": {"on_each_member's_sign": {"agree": 8, "disagree": 0}, "on_each_pair's_order": {"agree": 22, "disagree": 2, "too_close_to_tell": 4}, "mean_difference": -0.406, "mean_absolute_difference_as_percent_of_the_mean_size": 28.1, "mean_absolute_difference_in_changes_between_members_as_percent_of_their_mean_size": 42.9}}}]}